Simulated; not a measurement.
{"formula": "La3Co4Al2", "space_group": "C2/m", "property": "electric field gradients and quadrupole couplings", "method": {"name": "r²SCAN", "program": "dft", "known_error": "In our tests on 74 crystals, none a known magnet or with a U, 83 quadrupole couplings lay typically 10% from the measured ones, but small ones can be far off, and in four salts with nearly degenerate d orbitals Fe's Mössbauer splittings were mostly 1.6 to 3 times too large."}, "notes": ["The gradients are for atoms at rest. Vzz is the tensor's principal value of largest size. A coupling is the size of eQVzz/h, for the isotope's tabulated quadrupole moment Q (Stone, IAEA, INDC(NDS)-0833, 2021). A site's number counts its element's sites in the structure's order.", "The gradients are those of the magnetic state, whose order, uneven filling of the orbitals or slight distortion can give a site a gradient or an asymmetry that the structure's symmetry forbids. Where it makes a site's atoms differ, the largest is given. An NQR line leaves out the hyperfine field of that order, which would split it.", "The remaining notes are on the crystal's structure and ground state.", "r²SCAN puts the magnetic metals Cr, Fe and Co too low in energy beside many of their compounds, so one that has been made can seem unstable, most of all where that element is among its competing phases.", "r²SCAN can give a metal moments that are too large, or that the real one lacks, and can choose the wrong order."], "caution": "The crystal's structure or ground state is in some doubt; see the notes after the results.", "structure": {"cell": {"a": 10.771, "b": 4.281, "c": 8.2, "beta": 102.43}, "sites": [["La", "2a", 0, 0, 0], ["La", "4i", 0.372, 0, 0.6185], ["Co", "4i", 0.0777, 0, 0.6331], ["Co", "4i", 0.2343, 0, 0.9204], ["Al", "4i", 0.3302, 0, 0.2178]], "relaxed_in": "r²SCAN", "starting_structure": "a calculated one from the Open Quantum Materials Database"}, "values": {"sites": {"La1": {"Vzz_1e21_V_per_m2": -14.7, "asymmetry": 0.34, "isotope": "139La", "quadrupole_coupling_size_MHz": 73.2, "highest_NQR_line_MHz": 15.5}, "La2": {"Vzz_1e21_V_per_m2": 14.6, "asymmetry": 0.67, "isotope": "139La", "quadrupole_coupling_size_MHz": 72.6, "highest_NQR_line_MHz": 14.8}, "Co1": {"Vzz_1e21_V_per_m2": -2.71, "asymmetry": 0.66, "isotope": "59Co", "quadrupole_coupling_size_MHz": 27.5, "highest_NQR_line_MHz": 5.63}, "Co2": {"Vzz_1e21_V_per_m2": 5.65, "asymmetry": 0.04, "isotope": "59Co", "quadrupole_coupling_size_MHz": 57.4, "highest_NQR_line_MHz": 12.3}, "Al": {"Vzz_1e21_V_per_m2": 3.05, "asymmetry": 0.3, "Vzz_axis": "at 81° to its shortest bond (to Co)", "isotope": "27Al", "quadrupole_coupling_size_MHz": 10.8, "highest_NQR_line_MHz": 3.18}}}, "ground_state": {"method": "r²SCAN", "program": "dft", "energy_above_hull_meV_per_atom": 100, "magnetic_order": "ferromagnetic", "kind_of_order_is_decided_in_this_method": false}, "notes_on_the_results": {"notes": ["By Löwdin's projections, Al's p orbital along the axis of Vzz holds 0.81 electrons, and the two across it 0.90 each on average. These counts move charge from anions to cations, so they compare only between sites with like neighbours, and to about 0.03 electron. In our tests an imbalance of under 0.2 electron followed the gradient poorly.", "At La1, La2, Co1 and Co2, a coarser mesh of k-points may change the gradient by up to a quarter, or by 0.04 × 10²¹ V/m² where it is small.", "The remaining notes are on the crystal's structure and ground state.", "The magnetic order is undecided, since the lowest states are too close to rank with confidence."]}, "run_times": {"this_property": ["r²SCAN single point with electric field gradients, 2 runs (9 atoms, spin-polarised): 1.8 min (1,176 k-points) and 3.0 min (2,430 k-points) on 16 vCPUs (AMD EPYC).", "r²SCAN single point (9 atoms, 480 k-points, spin-polarised): 56 s on 16 vCPUs (AMD EPYC).", "Together these used 90 vCPU-minutes."]}}